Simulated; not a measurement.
{"formula": "CsCdPdBr6", "space_group": "C2", "property": "relaxed structure and formation energy", "method": {"name": "r²SCAN+rVV10", "program": "dft"}, "notes": ["A learned potential took the relaxation's first steps, and DFT finished it. No distortion of lower symmetry was looked for, except any that an order of spins or orbitals brings, so the crystal may be unstable against one.", "The hull is built from a list of measured and predicted phases of these elements, in the same method. Most of those were relaxed by a learned potential and then loosely by DFT, which in a few left the potential's cell as it was.", "In our tests the cohesive energies of 22 transition metals missed by 0.4 eV per atom on average, and a compound carries its elements' errors in proportion.", "A label such as Br1 counts that element's sites, in the structure's order.", "The formation energy is relative to bcc Cs, hcp Cd, fcc Pd (ferromagnetic in r²SCAN+rVV10, unlike the real metal; the moments lower that metal by about 10 meV per Pd atom) and solid Br₂.", "Our list of phases has no other structure of this formula, so none was compared.", "Without a U, the gap in r²SCAN+rVV10 of a compound with moments on an open d shell can be several times too narrow.", "r²SCAN+rVV10 can choose the wrong magnetic order, or give one to a crystal that really has none."], "caution": "Some of these results are doubtful; see the notes after them.", "values": {"formation_energy_eV_per_atom": -0.918, "energy_above_hull_meV_per_atom": 95, "cohesive_energy_eV_per_atom": 2.63, "band_gap_eV": 0.69, "gap_is_direct": false, "least_direct_gap_eV": 0.72, "density_g_per_cm3": 4.21, "volume_Å3_per_atom": 36.39, "magnetic_order": "ferromagnetic", "kind_of_order_is_decided_in_this_method": false, "net_moment_μB_per_formula_unit": 1.0, "dimensions_of_bonding": 3, "is_polar": true, "nearest_neighbours_Å": {"Pd–Br": 2.48, "Cd–Br": 2.69, "Cs–Br": 3.53}, "neighbours": {"Cs": "6 Br (2 at 3.53, 2 at 3.56 and 2 at 3.59 Å)", "Cd": "6 Br (2 at 2.69, 2 at 2.79 and 2 at 2.80 Å) [CdBr₆ octahedron, angles 76 to 107°]", "Pd": "6 Br (2 at 2.48, 2 at 2.49 and 2 at 2.75 Å)", "Br1": "1 Pd at 2.48 Å, 1 Cd at 2.80 Å (Pd–Br–Cd 98°) and 1 Cs at 3.53 Å", "Br2": "1 Pd at 2.49 Å, 1 Cd at 2.79 Å (Pd–Br–Cd 96°) and 1 Cs at 3.56 Å", "Br3": "1 Cd at 2.69 Å, 1 Pd at 2.75 Å (Cd–Br–Pd 92°) and 1 Cs at 3.59 Å"}, "shortest_distances_of_other_pairs_Å": {"Cd–Pd": 3.93}, "lowest_mixture_of_other_formulas": [{"formula": "Cs2PdBr6", "space_group": "Fm-3m", "share_of_atoms": 0.5, "formation_energy_eV_per_atom": -1.194, "structure_is_from": "the Materials Project"}, {"formula": "CdBr2", "space_group": "P6_3mc", "share_of_atoms": 0.333, "formation_energy_eV_per_atom": -1.048, "structure_is_from": "the Materials Project"}, {"formula": "PdBr2", "space_group": "P2_1/c", "share_of_atoms": 0.167, "formation_energy_eV_per_atom": -0.4, "structure_is_by_analogy": true}], "energy_above_that_mixture_meV_per_atom": 95}, "structure": {"cell": {"a": 7.046, "b": 11.441, "c": 8.139, "beta": 93.3}, "sites": [["Cs", "2a", 0, 0, 0], ["Cd", "2b", 0, 0.6702, 0.5], ["Pd", "2b", 0, 0.3215, 0.5], ["Br", "4c", 0.1466, 0.4768, 0.6769], ["Br", "4c", 0.171, 0.1722, 0.6757], ["Br", "4c", 0.2062, 0.8104, 0.7069]], "relaxed_in": "r²SCAN+rVV10", "before_relaxation": {"source": "a calculated one from the Alexandria database", "space_group": "C2", "cell": {"a": 7.256, "b": 11.815, "c": 8.179, "beta": 92.72}, "sites": [["Cs", "2a", 0, 0, 0], ["Cd", "2b", 0, 0.6737, 0.5], ["Pd", "2b", 0, 0.3281, 0.5], ["Br", "4c", 0.1348, 0.4814, 0.679], ["Br", "4c", 0.1687, 0.1833, 0.6765], ["Br", "4c", 0.2044, 0.8105, 0.7061]]}}, "notes_on_the_results": {"notes": ["Another state ties with parallel spins, which are shown by convention.", "The lowest orders that were compared lie within 1 meV per magnetic atom of each other, so in this method the crystal would order only below about 10 K, if at all, unless other pairs of spins couple more strongly.", "Through its 6 Br, Cd shares edges with 3 Pd. Through its 6 Br, Pd shares edges with 3 Cd. That count leaves out Cs.", "The magnetic order is undecided, since the lowest states are too close to rank with confidence.", "The gap depends on the order: in r²SCAN+rVV10 and on the same k-points, another state, with opposed spins and no net moment, has a gap that is 0.06 eV wider.", "The band gap is indirect, from Γ to a point near k = (0, 0.61, 0.5). Both edges of the gap belong to the majority spin. The least direct gap within one spin lies at a point near k = (0, 0.54, 0.5). Here k is in the reciprocal axes of the conventional cell."], "on_the_method": {"known_error": "On compounds with a large volume per atom in our tests, it missed measured formation enthalpies by 0.06 eV per atom and volumes by 1.7% on average. Its competing phases and elements may have used any of our builds. Put on one zero, their energies agreed within 0.13 meV per atom in nine of ten, but about one magnetic run in fifty ended in another state."}}, "run_times": {"relaxation_and_ground_state": ["The learned potential PET-MAD, first guess at the structure, which DFT may not use (9 atoms): 18 s on 4 vCPUs (AMD EPYC).", "r²SCAN+rVV10 single point, 6 runs (9 atoms): from 23 s (45 k-points, light settings) to 41 s (48 k-points, spin-polarised, light settings) on 4 vCPUs (Intel Xeon), summing to 3.5 min.", "r²SCAN+rVV10 single point, 6 runs (spin-polarised): from 11 s (18 atoms, 24 k-points, light settings) to 26 s (9 atoms, 128 k-points) on 16 vCPUs (Intel Xeon), summing to 1.8 min.", "r²SCAN+rVV10 relaxation, 3 runs (spin-polarised): from 29 s (9 atoms, 128 k-points, 2 steps) to 73 s (9 atoms, 63 k-points, 8 steps) on 16 vCPUs (Intel Xeon), summing to 2.8 min.", "r²SCAN+rVV10 single point with band energies, 3 runs (9 atoms, 128 k-points, spin-polarised): from 21 s (bands at 44 k-points) to 24 s (bands at 137 k-points) on 16 vCPUs (Intel Xeon), summing to 68 s.", "Together these used 1.8 vCPU-hours."]}}